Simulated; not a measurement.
{"formula": "Zn3AsI3", "space_group": "Pm", "property": "orbital make-up of the electronic states", "method": {"name": "r²SCAN+rVV10, with Löwdin's projections of the states", "program": "our DFT code", "known_error": "In our tests on 61 crystals, our DFT code and VASP agreed within 0.05 eV on a centre and 1 point on a share nine times in ten, but another choice of orbitals often changes a share by 10 to 60% of itself, and typically moves a centre by 0.1 eV, or by 0.3 for an early metal's d and 0.7 for a metal's p."}, "notes": ["Our DFT code projects the states on free atoms' orbitals, made orthogonal by Löwdin's method, and our own script averages over energy, so counts and shares are approximate.", "A shell's centre is the mean energy of the middle 80% of its filled states, over all its element's atoms, and its marks are the means around their 10% and 90% points. Its count includes its share of the bonds, so a formally empty shell has one too.", "In our tests against measurement (in arXiv:1505.05245 and arXiv:2007.11150), r²SCAN put the d states of Zn and Cd 1.6 to 3.2 eV too high.", "Energies are from the valence-band top, and states are counted down to −17 eV. A shell may have gaps between its marks, so its centre is a mean and needn't be a level. Weight in a distant band can pull a mark far out, and the centre too.", "The shares of the highest filled and the lowest empty state are means over any states that are degenerate with them. Those within 0.3 eV can differ, since a flatter band nearby can outweigh that state.", "These states are calculated without spin–orbit coupling, which would split I 5p.", "The remaining notes are on the crystal's structure and ground state.", "The gap in r²SCAN+rVV10 is typically 20 to 30% too narrow, by our tests."], "caution": "Some of these results are doubtful; see the notes after them.", "values": {"filled_shells": {"Zn 3d": {"electrons_per_atom": 10.0, "centre_eV": -6.72, "lower_mark_eV": -6.9, "upper_mark_eV": -6.4}, "As 4s": {"electrons_per_atom": 1.8, "centre_eV": -10.33, "lower_mark_eV": -10.8, "upper_mark_eV": -6.0}, "As 4p": {"electrons_per_atom": 4.6, "centre_eV": -1.86, "lower_mark_eV": -5.2, "upper_mark_eV": -0.6}, "I 5p": {"electrons_per_atom": 5.5, "centre_eV": -2.67, "lower_mark_eV": -4.9, "upper_mark_eV": -1.2}}, "shares_within_0.3_eV_of_the_valence_band_top_percent": {"As 4p": 71, "I 5p": 19, "Zn 3d": 5, "the rest": 5}, "shares_within_0.3_eV_of_the_conduction_band_bottom_percent": {"As 4s": 14, "I 5p": 11, "As 4p": 3, "the rest": 72}, "shares_of_the_highest_filled_state_percent": {"As 4p": 77, "I 5p": 14, "Zn 3d": 5, "the rest": 4}, "shares_of_the_lowest_empty_state_percent": {"As 4s": 16, "I 5p": 7, "As 4p": 1, "the rest": 75}}, "structure": {"cell": {"a": 6.934, "b": 4.19, "c": 7.312, "beta": 90.12}, "sites": [["Zn", "1a", 0, 0, 0], ["Zn", "1a", 0.4688, 0, 0.7313], ["Zn", "1b", 0.0285, 0.5, 0.5795], ["As", "1a", 0.1281, 0, 0.7004], ["I", "1a", 0.6268, 0, 0.056], ["I", "1b", 0.1311, 0.5, 0.2069], ["I", "1b", 0.6295, 0.5, 0.5436]], "relaxed_in": "r²SCAN+rVV10", "starting_structure": "a calculated one, made by putting other elements into a structure from the Materials Project or the Crystallography Open Database and relaxing it with the learned potential PET-OMat"}, "ground_state": {"method": "r²SCAN+rVV10", "program": "our DFT code", "energy_above_hull_meV_per_atom": 0, "magnetic_order": "none"}, "notes_on_the_results": {"notes": ["The rest of the states lies in shells that aren't named, such as most elements' outer s, or in no orbital, as between the atoms. At the conduction-band bottom it is so large that the named shells are a poor description. Most metals' empty p shells aren't projected on, so their neighbours' counts and shares take in part of that weight."]}, "run_times": {"this_property": ["Our DFT code, r²SCAN+rVV10 single point with density of states (7 atoms, 96 k-points, 832-point k-mesh for the density of states): 26 s on 16 vCPUs (AMD EPYC)."]}}